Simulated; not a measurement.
{"material": "amorphous La₅₃Ti₄₇ oxide", "nominal_atomic_percent": {"La": 19.38, "O": 63.44, "Ti": 17.18}, "how_its_cells_were_made": "The learned potential PET-MAD-S 1.6 cooled 6 melts of about 101 atoms (starting temperature 3600 to 4000 K) at 79 to 250 K/ps, with its pressure corrected to DFT's, to 45% of their starting temperature, and then to 300 K in a few ps. VASP, in r²SCAN+rVV10 without spin, then relaxed each glass's atoms and volume at 0 K. Springs kept the hot anions from pairing. So fast a quench leaves more disorder than a real glass has, and the composition may really crystallise or unmix.", "cell": "Number 1 of 6. One cell's values scatter about the glass's.", "atoms_in_the_cell": {"La": 20, "O": 64, "Ti": 17}, "structure": {"method": "A learned potential's quench, last relaxed in r²SCAN+rVV10 by our DFT code.", "cubic_cell_side_angstrom": 11.289, "positions_angstrom": {"La": [[7.21, 9.92, 3.86], [2.16, 0.82, 0.58], [3.54, 3.98, 6.37], [7.55, 8.69, 9.76], [2.62, 6.01, 2.89], [3.76, 10.03, 9.09], [10.67, 8.98, 1.98], [0.55, 2.6, 8.85], [10.61, 6.05, 10.02], [4.87, 7.83, 6.18], [5.26, 1.97, 3.42], [8.2, 3.66, 0.18], [11.09, 9.61, 9.04], [9.54, 1.64, 3.65], [8.69, 7.34, 6.66], [3.35, 9.81, 3.22], [7.76, 3.41, 7.29], [10.11, 5.59, 3.28], [6.03, 0.54, 0.32], [1.18, 7.73, 5.77]], "O": [[5.91, 6.24, 0.83], [11.29, 9.71, 6.48], [1.19, 2.31, 2.33], [7.04, 8.48, 5.63], [1.6, 9.92, 1.66], [2.47, 4.17, 4.24], [3.34, 4.92, 0.81], [7.23, 0.75, 2.88], [0.39, 8.0, 0.02], [4.93, 4.53, 2.93], [9.3, 7.53, 8.92], [7.51, 4.88, 9.54], [6.29, 10.63, 9.37], [0.65, 7.53, 8.35], [8.28, 1.33, 11.25], [1.81, 10.23, 10.36], [9.03, 6.22, 0.77], [7.71, 0.88, 6.87], [2.25, 0.37, 7.49], [4.99, 5.72, 5.27], [2.52, 6.03, 6.89], [3.28, 7.83, 1.46], [0.48, 1.06, 4.79], [4.96, 11.08, 4.59], [6.52, 1.92, 9.1], [3.93, 5.84, 9.3], [1.72, 3.05, 11.04], [10.6, 5.95, 5.66], [10.49, 3.74, 10.71], [9.82, 3.32, 1.91], [2.43, 10.43, 5.32], [6.36, 3.27, 5.07], [4.1, 0.58, 1.86], [1.05, 3.27, 6.52], [9.37, 2.93, 5.69], [10.73, 0.68, 7.51], [8.69, 7.97, 2.93], [5.54, 4.24, 7.79], [11.18, 0.87, 10.51], [7.1, 8.45, 0.75], [3.05, 8.43, 7.55], [0.55, 5.17, 1.55], [4.1, 1.13, 10.22], [11.17, 3.69, 4.18], [7.7, 5.43, 5.85], [9.18, 10.82, 4.91], [8.81, 9.81, 7.8], [3.22, 1.82, 5.03], [2.98, 7.97, 10.08], [6.24, 7.13, 8.33], [0.42, 7.39, 3.4], [6.1, 2.92, 1.19], [5.04, 10.44, 7.08], [9.49, 9.9, 10.87], [4.76, 9.63, 0.11], [10.19, 0.03, 1.91], [1.5, 5.35, 9.6], [10.14, 4.18, 7.93], [4.76, 1.58, 7.34], [3.0, 3.24, 8.74], [4.96, 3.9, 10.4], [3.11, 7.79, 4.47], [7.55, 5.48, 2.98], [5.45, 8.65, 2.77]], "Ti": [[2.42, 6.89, 8.54], [0.95, 0.0, 6.23], [1.41, 2.67, 4.16], [9.28, 11.13, 6.7], [2.94, 4.48, 10.29], [4.71, 2.49, 9.14], [7.71, 6.92, 1.73], [3.81, 0.3, 6.01], [5.12, 4.55, 1.16], [6.46, 4.99, 4.55], [9.75, 0.32, 0.16], [0.23, 3.53, 1.02], [10.75, 4.1, 6.16], [2.05, 8.68, 0.18], [5.14, 8.16, 1.07], [6.25, 0.42, 7.88], [5.81, 5.46, 9.07]]}}, "density": {"method": "The volume that VASP's r²SCAN+rVV10 gave after the learned potential's quench.", "known_error": "It was 4% from the measured density (root mean square) in 45 oxide glasses and dense films.", "g_per_cm3": 5.33}, "thermal_conductivity": {"method": "Calculated by the harmonic theory of Allen and Feldman, in r²SCAN+rVV10 without spin, by our plane-wave PAW DFT code. That relaxed the cell's atoms again at its volume, to 0.003 eV/Å, and found its force constants by perturbation theory, at 500 eV and Γ. They were interpolated to 4×4×4 wavevectors, with the long-ranged forces of the Born charges. A mode's diffusivity sums its couplings to the others by the heat flux, and we gave that sum's delta function a Gaussian's standard deviation of 0.99 meV, which is four spacings of the lower half of the modes. The modes have Bose–Einstein statistics, and the structure is frozen at every temperature. Anharmonicity, the long free paths of sound waves, any electrons' heat and a film's interfaces are left out.", "known_error": "It usually reads low, and it failed its check on films. For about 55 bulk oxide glasses at room temperature, it gave a median 0.8 of the measured value, and 0.65 to 1.1 for eight in ten. About a quarter of those were measured as diffusivities, which we multiplied by our own heat capacities. For 19 oxide and nitride films the median was 0.8 too, but that range was 0.5 to 1.6, and it predicted the changes between one laboratory's films no better than assuming none. In–Zn and In–Ga–Zn oxides read 0.45 to 0.75, and no oxide of Hf or Zr could be checked. Other temperatures are nearly unchecked, and the cold values can be much lower still, as Si₃N₄'s was at 100 K.", "cautions": ["Some of these results are doubtful; see the notes after them."], "at_300_k_w_per_m_k": 0.819, "along_x_y_and_z_at_300_k_w_per_m_k": [0.838, 0.768, 0.85], "by_temperature_w_per_m_k": {"100 K": 0.424, "150 K": 0.575, "200 K": 0.685, "250 K": 0.763, "300 K": 0.819, "400 K": 0.888, "500 K": 0.926, "600 K": 0.949}, "notes_on_the_results": {"cautions": ["In this cell, the Bragg reflections are near or over our limit for a glass, so there may be some crystalline order.", "In this cell, some interpolated modes away from Γ are imaginary, and are left out."]}}, "dielectric_response": {"method": "Perturbation theory in r²SCAN+rVV10 by our DFT code, on a shifted 2×2×2 mesh, with the ions' part from the harmonic modes at Γ. One soft mode can dominate that part in a cell.", "known_error": "These weren't themselves checked against measurements. In 356 oxide cells both constants were a median 2% above those of a method in VASP, whose static constant erred by about 25% against measured oxides. That one was 1.6 to 1.8 times too high for five of nine films with much La or Zr, and only 0.4 to 0.6 of the four highest measured constants, those of Nb₂O₅, SrTa₂O₆, LaLuO₃ and a bismuth borate.", "electronic_dielectric_constant": 4.51, "static_dielectric_constant": 25.9, "mean_born_charges_e": {"La": 4.31, "O": -2.53, "Ti": 4.47}}, "notes_on_the_results": {"remarks": ["1 of the 6 melts showed Bragg peaks at first, and ended amorphous only when cooled again, faster."]}, "run_times": ["r²SCAN+rVV10 relaxation, perturbation theory with a field and Allen–Feldman sums in our DFT code (101 atoms): 570 s on 16 vCPUs (AMD EPYC)."]}